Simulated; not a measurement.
{"title": "C in place of Si, by its depth in Si(001)-2×1, with its top layer of P", "sort": "surface segregation", "process": "epitaxy on Si from the vapour, or its doping, pretreatment or contamination", "equation": "C (deep) + Si (shallow) → C (shallow) + Si (deep)", "surface": "Si(001)-2×1, with its top layer of P: rows of dimers, eight to a cell. It is clean.", "series": [{"series": "surface segregation, as the top layers change (dopant: C; crystal: Si; face: (001)-2×1; cover: none)", "what_changes": "the top layers", "here": "with its top layer of P, where the dopant replaces only Si, whose outermost layer is the buried second one"}, {"series": "surface segregation, as the dopant changes (crystal: Si; face: (001)-2×1; cover: none; top layers: with its top layer of P; where the dopant replaces only Si, whose outermost layer is the buried second one)", "what_changes": "the dopant", "here": "C"}], "method": {"slab": "The slab has 14 atomic layers, and was built at the bulk's r²SCAN+rVV10 lattice constants. Its lowest two layers are held, as is the underside's ending of H. The top's reconstruction and cover were chosen, and weren't tested against others. The dopant was relaxed from the lattice's sites. No other form, such as an interstitial, was searched for. For this record DFT relaxed all but the 64 held atoms of the slab's 256 (Si₂₀₇P₁₆CH₃₂), in a periodic cell of 15.37 by 15.37 Å at 90° (2.36 nm²) that is 32.5 Å high.", "dft": "Plane-wave PAW DFT in our DFT code, with a cutoff of 510 eV (around which the plane waves fade out), the single k-point (0.25, 0.25), Gaussian smearing of 0.02 eV and a dipole correction. Structures were converged on r²SCAN+rVV10's own forces, to 0.03 eV/Å unless a doubt says otherwise, by our optimiser, in which a learned potential only chooses the next point. Each energy is then a single point with a search for lower electronic states, magnetic ones included. The values in HSE06-D3(BJ), rev-vdW-DF2 and RPBE are such single points on r²SCAN+rVV10's structures, and not those methods' own minima or saddles. RPBE has no dispersion term, so can put a state that dispersion binds, as it does a large adsorbed molecule, far too high.", "search": "Each slab was relaxed by DFT from the built lattice, with no search for rebuilt forms, so a lower form may exist."}, "known_errors": ["This sort of step missed our check against measurements. Against 6 measured segregation enthalpies on Si(001) and Ge(001), r²SCAN+rVV10 was off by 0.29 eV on average (53% of their mean size), and too low in 4. On the same structures the error was 0.30 eV (53%) in HSE06-D3(BJ), 0.26 eV (47%) in rev-vdW-DF2, 0.28 eV (51%) in RPBE. Of 9 differences over 0.3 eV between those cases, r²SCAN+rVV10 had the right sign in 8, and was off by 0.39 eV (72%) on average. The references are all one laboratory's, from growth that may not have reached equilibrium, and no compound was checked.", "On our structures, mostly of non-metals, VASP's single points repeated 133 of r²SCAN+rVV10's barriers to 0.008 eV on average (1% of their mean size), and 159 reaction energies to 0.012 eV (1%). A finer k-mesh moved such values by under 0.01 eV on average (under 1%), and by 0.17 eV at most.", "Segregation energies can depend more on the k-mesh than that average, where the dopant gives a carrier. A dopant can also give its carrier to the surface's own states, and its energy then needn't have levelled off by the deep reference's layer.", "Energies are electronic ones, extrapolated to no smearing, with no zero-point, thermal or entropy terms and no spin–orbit coupling. They hold for this slab and coverage, and the slab's size wasn't varied for this case."], "values": [{"quantity": "segregation energy to the second atomic layer", "definition": "The neutral slab's energy with the C atom there, less that with it in the ninth atomic layer, so it's negative where the shallower site is favoured. There is one C atom to 236 Å² of the face, so neither state is the dilute bulk's.", "eV": {"r²SCAN+rVV10": 0.97, "HSE06-D3(BJ)": 1.0, "rev-vdW-DF2": 0.85, "RPBE": 0.84}, "agreement": "The slab's 3 methods with dispersion agree on the sign, and span 0.15 eV, or 15% of r²SCAN+rVV10's value. RPBE, without dispersion, has the same sign as r²SCAN+rVV10."}, {"quantity": "segregation energy to the third atomic layer (between the dimer rows)", "definition": "As for the value before, at this site.", "eV": {"r²SCAN+rVV10": 0.89, "HSE06-D3(BJ)": 0.92, "rev-vdW-DF2": 0.79, "RPBE": 0.79}, "agreement": "The slab's 3 methods with dispersion agree on the sign, and span 0.13 eV, or 15% of r²SCAN+rVV10's value. RPBE, without dispersion, has the same sign as r²SCAN+rVV10."}, {"quantity": "segregation energy to the third atomic layer (under a dimer row)", "definition": "As for the value before, at this site.", "eV": {"r²SCAN+rVV10": -1.09, "HSE06-D3(BJ)": -1.15, "rev-vdW-DF2": -1.0, "RPBE": -1.0}, "agreement": "The slab's 3 methods with dispersion agree on the sign, and span 0.15 eV, or 14% of r²SCAN+rVV10's value. RPBE, without dispersion, has the same sign as r²SCAN+rVV10."}, {"quantity": "segregation energy to the fourth atomic layer (between the dimer rows)", "definition": "As for the value before, at this site.", "eV": {"r²SCAN+rVV10": 0.5, "HSE06-D3(BJ)": 0.52, "rev-vdW-DF2": 0.44, "RPBE": 0.46}, "agreement": "The slab's 3 methods with dispersion agree on the sign, and span 0.08 eV, or 16% of r²SCAN+rVV10's value. RPBE, without dispersion, has the same sign as r²SCAN+rVV10."}, {"quantity": "segregation energy to the fourth atomic layer (under a dimer row)", "definition": "As for the value before, at this site.", "eV": {"r²SCAN+rVV10": -0.63, "HSE06-D3(BJ)": -0.68, "rev-vdW-DF2": -0.58, "RPBE": -0.59}, "agreement": "The slab's 3 methods with dispersion agree on the sign, and span 0.10 eV, or 16% of r²SCAN+rVV10's value. RPBE, without dispersion, has the same sign as r²SCAN+rVV10."}, {"quantity": "segregation energy to the sixth atomic layer", "definition": "As for the value before, at this site.", "eV": {"r²SCAN+rVV10": -0.03, "HSE06-D3(BJ)": -0.03, "rev-vdW-DF2": -0.03, "RPBE": -0.03}, "agreement": "The slab's 3 methods with dispersion agree on the sign, and span 0.00 eV."}], "states": {"about": "All of these are r²SCAN+rVV10's, unless a key names another method. An atom's number is its place in the cell, and a bonded neighbour is any atom within about 1.3 times the sum of the covalent radii, which at a saddle can be a mere contact. Bader's charges are left out where their basins were doubtful, and on a slab with covalent bonds between like atoms, where their signs can mislead. Löwdin's are on another scale, and are too positive by the electrons that their orbitals miss, as their mean shows. A slab's gap and edges are those of the whole thin slab at its k-points, surface states and underside included, so they aren't the material's own. Those points omit Γ, so they can overstate even the slab's gap, and serve only to compare states. The dipole is the whole cell's, and is positive where its positive end is on top.", "each": [{"state": "C in the second atomic layer", "formula": "Si₂₀₇P₁₆CH₃₂", "forms_relaxed_by_dft": 4, "bonded_neighbours_Å": {"C23": "Si39 1.91, Si38 2.02, P7 2.04, P11 2.05"}, "loewdin_charges_e": {"C23": -0.65, "mean of all atoms": 0.04}, "gap_eV": {"r²SCAN+rVV10": 1.1, "HSE06-D3(BJ)": 1.54}, "band_edges_from_the_vacuum_eV": {"r²SCAN+rVV10": {"highest_filled": -5.81, "lowest_empty": -4.71}, "HSE06-D3(BJ)": {"highest_filled": -6.06, "lowest_empty": -4.52}}, "dipole_e_Å": -1.09, "positions_Å": "P7 8.30 4.18 24.21; P11 8.30 7.35 24.21; C23 7.95 5.76 22.97; Si38 6.11 5.77 22.15; Si39 9.42 5.77 21.74"}, {"state": "C in the third atomic layer (between the dimer rows)", "formula": "Si₂₀₇P₁₆CH₃₂", "forms_relaxed_by_dft": 2, "bonded_neighbours_Å": {"C38": "Si54 2.03, Si58 2.03, Si22 2.07, Si23 2.07"}, "loewdin_charges_e": {"C38": -0.74, "mean of all atoms": 0.04}, "gap_eV": {"r²SCAN+rVV10": 1.11, "HSE06-D3(BJ)": 1.55}, "band_edges_from_the_vacuum_eV": {"r²SCAN+rVV10": {"highest_filled": -5.82, "lowest_empty": -4.71}, "HSE06-D3(BJ)": {"highest_filled": -6.07, "lowest_empty": -4.51}}, "dipole_e_Å": -1.1, "positions_Å": "Si22 3.94 5.77 22.93; Si23 7.59 5.77 22.93; C38 5.77 5.77 21.97; Si54 5.77 4.09 20.82; Si58 5.77 7.44 20.82"}, {"state": "C in the third atomic layer (under a dimer row)", "formula": "Si₂₀₇P₁₆CH₃₂", "forms_relaxed_by_dft": 2, "bonded_neighbours_Å": {"C39": "Si24 1.96, Si23 1.96, Si55 1.96, Si59 1.96"}, "loewdin_charges_e": {"C39": -0.84, "mean of all atoms": 0.04}, "gap_eV": {"r²SCAN+rVV10": 1.11, "HSE06-D3(BJ)": 1.55}, "band_edges_from_the_vacuum_eV": {"r²SCAN+rVV10": {"highest_filled": -5.83, "lowest_empty": -4.72}, "HSE06-D3(BJ)": {"highest_filled": -6.08, "lowest_empty": -4.53}}, "dipole_e_Å": -1.11, "positions_Å": "Si23 8.12 5.77 22.93; Si24 11.10 5.77 22.93; C39 9.61 5.77 21.66; Si55 9.61 4.14 20.56; Si59 9.61 7.39 20.56"}, {"state": "C in the fourth atomic layer (between the dimer rows)", "formula": "Si₂₀₇P₁₆CH₃₂", "forms_relaxed_by_dft": 2, "bonded_neighbours_Å": {"C58": "Si75 2.03, Si74 2.03, Si42 2.04, Si38 2.04"}, "loewdin_charges_e": {"C58": -0.76, "mean of all atoms": 0.04}, "gap_eV": {"r²SCAN+rVV10": 1.13, "HSE06-D3(BJ)": 1.57}, "band_edges_from_the_vacuum_eV": {"r²SCAN+rVV10": {"highest_filled": -5.84, "lowest_empty": -4.71}, "HSE06-D3(BJ)": {"highest_filled": -6.09, "lowest_empty": -4.52}}, "dipole_e_Å": -1.1, "positions_Å": "Si38 5.77 6.05 21.82; Si42 5.77 9.33 21.82; C58 5.77 7.69 20.61; Si74 4.17 7.69 19.35; Si75 7.36 7.69 19.35"}, {"state": "C in the fourth atomic layer (under a dimer row)", "formula": "Si₂₀₇P₁₆CH₃₂", "forms_relaxed_by_dft": 2, "bonded_neighbours_Å": {"C59": "Si39 1.97, Si43 1.97, Si76 1.99, Si75 1.99"}, "loewdin_charges_e": {"C59": -0.8, "mean of all atoms": 0.04}, "gap_eV": {"r²SCAN+rVV10": 1.09, "HSE06-D3(BJ)": 1.54}, "band_edges_from_the_vacuum_eV": {"r²SCAN+rVV10": {"highest_filled": -5.8, "lowest_empty": -4.7}, "HSE06-D3(BJ)": {"highest_filled": -6.05, "lowest_empty": -4.51}}, "dipole_e_Å": -1.1, "positions_Å": "Si39 9.61 6.04 21.46; Si43 9.61 9.33 21.46; C59 9.61 7.69 20.38; Si75 7.91 7.69 19.35; Si76 11.31 7.69 19.35"}, {"state": "C in the sixth atomic layer", "formula": "Si₂₀₇P₁₆CH₃₂", "forms_relaxed_by_dft": 2, "bonded_neighbours_Å": {"C87": "Si102 2.00, Si75 2.01, Si71 2.01, Si103 2.03"}, "loewdin_charges_e": {"C87": -0.77, "mean of all atoms": 0.04}, "gap_eV": {"r²SCAN+rVV10": 1.14, "HSE06-D3(BJ)": 1.58}, "band_edges_from_the_vacuum_eV": {"r²SCAN+rVV10": {"highest_filled": -5.82, "lowest_empty": -4.68}, "HSE06-D3(BJ)": {"highest_filled": -6.07, "lowest_empty": -4.5}}, "dipole_e_Å": -1.11, "positions_Å": "Si71 7.63 4.12 18.96; Si75 7.63 7.41 18.96; C87 7.64 5.77 17.80; Si102 6.04 5.77 16.61; Si103 9.33 5.77 16.68"}, {"state": "C in the ninth atomic layer", "formula": "Si₂₀₇P₁₆CH₃₂", "forms_relaxed_by_dft": 2, "bonded_neighbours_Å": {"C139": "Si122 2.00, Si151 2.01, Si155 2.01, Si123 2.02"}, "loewdin_charges_e": {"C139": -0.77, "mean of all atoms": 0.04}, "gap_eV": {"r²SCAN+rVV10": 1.16, "HSE06-D3(BJ)": 1.6}, "band_edges_from_the_vacuum_eV": {"r²SCAN+rVV10": {"highest_filled": -5.83, "lowest_empty": -4.66}, "HSE06-D3(BJ)": {"highest_filled": -6.08, "lowest_empty": -4.48}}, "dipole_e_Å": -1.11, "positions_Å": "Si122 6.05 7.69 14.85; Si123 9.33 7.69 14.91; C139 7.70 7.69 13.72; Si151 7.70 6.04 12.56; Si155 7.70 9.34 12.56"}]}, "run_times": ["r²SCAN+rVV10 relaxation in our DFT code, with the learned potential PET-MAD choosing the steps, 16 runs (256 atoms): 185 to 586 s each on 16 vCPUs (AMD EPYC, Intel Xeon).", "r²SCAN+rVV10 single point in our DFT code, with a search for lower electronic states, 16 runs (256 atoms): 178 to 314 s each on 16 vCPUs (AMD EPYC).", "rev-vdW-DF2 single point in our DFT code, with a search for lower electronic states, 7 runs (256 atoms): 131 to 390 s each on 16 vCPUs (AMD EPYC, Intel Xeon).", "RPBE single point in our DFT code, with a search for lower electronic states, 7 runs (256 atoms): 112 to 248 s each on 16 vCPUs (AMD EPYC, Intel Xeon).", "HSE06-D3(BJ) single point in our DFT code, with a search for lower electronic states, 7 runs (256 atoms): 31 s each on one H200."]}